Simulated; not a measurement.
{"formula": "KMgInCl6", "space_group": "P-31c", "property": "band gap", "method": {"name": "HSE06, without phonons or spin–orbit coupling, but for the values that name the coupling", "program": "dft"}, "values": {"band_gap_eV": 5.4, "gap_type": "direct", "valence_top_at": "Γ", "conduction_bottom_at": "Γ", "least_direct_gap_eV": 5.4, "band_gap_with_spin_orbit_eV": 5.39}, "structure": {"cell": {"a": 6.511, "c": 13.451}, "sites": [["K", "2b", 0, 0, 0], ["Mg", "2c", "1/3", "2/3", 0.25], ["In", "2d", "2/3", "1/3", 0.25], ["Cl", "12i", 0.0027, 0.3707, 0.143]], "relaxed_in": "r²SCAN+rVV10", "starting_structure": "a calculated one from the Alexandria database"}, "ground_state": {"method": "r²SCAN+rVV10", "program": "dft", "energy_above_hull_meV_per_atom": 0, "band_gap_eV": 4.56, "magnetic_order": "none"}, "notes_on_the_results": {"notes": ["The gap with spin–orbit coupling is HSE06's, less the 0.01 eV that the coupling takes from the gap in r²SCAN on this structure."], "on_the_method": {"known_error": "In our tests on ten ionic halides to which it gave 4 to 6 eV, HSE06 was 1.1 to 2.6 eV narrower than the measured band gap."}}, "run_times": {"this_property": ["HSE06 single point with band energies (18 atoms, 12 k-points, bands at 5 k-points): 50 s on 16 vCPUs (Intel Xeon).", "r²SCAN single point, 2 runs (18 atoms): 16 s (32 k-points) and 21 s (108 k-points) on 4 vCPUs (Intel Xeon).", "r²SCAN single point with band energies, 2 runs (18 atoms, 32 k-points): 7 s (bands at 38 k-points) and 7 s (bands at 34 k-points) on 16 vCPUs (Intel Xeon).", "r²SCAN+SOC single point with band energies (18 atoms, 32 k-points, with a search for the band edges over many further k-points): 21 s on 16 vCPUs (Intel Xeon).", "Together these used 25 vCPU-minutes.", "Of these, the runs added for a study of the band edges with spin–orbit coupling (methods run: r²SCAN, r²SCAN+SOC) used 12 vCPU-minutes.", "A calculation may also rest on runs that weren't added for it."]}}